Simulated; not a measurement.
{"formula": "CoFeSbO6", "space_group": "P-31c", "property": "magnetic ground state among collinear orders", "method": {"name": "r²SCAN+U (U = 2.3 eV on Co and 2.5 eV on Fe)", "program": "dft", "known_error": "On oxides and halides with a U in our tests, it told rightly whether a magnet has a net moment or is an antiferromagnet in 158 of 184, missed measured ordered moments by 0.3 μB on average, and gave an order to 10 of 11 that really have none. Its competing phases and elements may have used any of our builds. Put on one zero, their energies agreed within 0.13 meV per atom in nine of ten, but about one magnetic run in fifty ended in another state."}, "notes": ["The moments are spins alone, and a site's is that within a sphere whose radius is about 0.4 of its atom's shortest bond.", "The values with spin–orbit coupling rest on a further run, with no atom moved and the spins started along c. All the others leave it out.", "In our tests on oxides, the gap in r²SCAN with a U missed measured ones by 0.5 eV on average, and was about as often too wide as too narrow."], "caution": "Some of these results are doubtful; see the notes after them.", "structure": {"cell": {"a": 4.953, "c": 8.68}, "sites": [["Co", "2c", "1/3", "2/3", 0.25], ["Fe", "2b", 0, 0, 0], ["Sb", "2d", "2/3", "1/3", 0.25], ["O", "12i", 0.0165, 0.3528, 0.1306]], "relaxed_in": "r²SCAN+U (U = 2.3 eV on Co and 2.5 eV on Fe)", "starting_structure": "a calculated one from the Alexandria database"}, "values": {"magnetic_order": "ferromagnetic", "kind_of_order_is_decided_in_this_method": true, "net_moment_μB_per_formula_unit": 6.0, "magnetisation_T": 0.76, "site_moments_μB": {"Co": 1.04, "Fe": 4.05, "O": 0.08}, "with_spin_orbit": {"sizes_of_spin_moments_μB": {"Co": 1.04, "Fe": 4.05}, "net_spin_moment_μB_per_formula_unit": 6.0}, "without_it_on_the_same_k_points": {"sizes_of_spin_moments_μB": {"Co": 1.04, "Fe": 4.05}, "net_spin_moment_μB_per_formula_unit": 6.0}, "list_of_orders": [{"order": "parallel spins", "energy_meV_per_magnetic_atom": 0}, {"order": "spins opposed in 1/3 of the Co–Fe pairs at 3.59 Å and 1/3 of the Co–Co pairs at 5.20 Å", "energy_meV_per_magnetic_atom": 4.9}, {"order": "spins opposed in half of the Co–Fe pairs at 3.59 Å and none of the Co–Co pairs at 5.20 Å", "energy_meV_per_magnetic_atom": 5.6}, {"order": "Co opposed to Fe (spins opposed in all of the Co–Fe pairs at 3.59 Å and none of the Co–Co pairs at 5.20 Å) (0.8 μB on Co)", "energy_meV_per_magnetic_atom": 34}]}, "ground_state": {"method": "r²SCAN+U", "program": "dft", "energy_above_hull_meV_per_atom": 117}, "notes_on_the_results": {"notes": ["By their coarse meshes of k-points, the list's energies can be several meV off.", "This is the lowest state found from 15 collinear starts. The list's distances and energies, per Co or Fe atom, are from rougher runs with fewer k-points, on the structure relaxed from parallel spins. With the two compared states relaxed and with the full k-points, the best other state of short period (spins opposed in half of the Co–Fe pairs at 3.59 Å and none of Co–Co at 5.20 Å) lies 5.4 meV per Co or Fe atom higher. An order that turns over less often, as with two layers up and two down, or unevenly, as with one spin in four, lies closer to parallel spins, at +4.9 meV per Co or Fe atom with the full k-points, but isn't counted as the best other state. The list leaves out further states, from +5.8 up.", "The electrons with a U may settle in several states, and this is the lowest that a search found in this cell."]}}